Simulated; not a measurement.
{"formula": "SnSe", "space_group": "Pnma", "property": "phonon-limited carrier mobility", "of": {"carriers": "holes"}, "method": {"name": "Iterated Boltzmann equation with all phonons and electron–phonon matrix elements in PBEsol at the structure given, dipoles and quadrupoles included, on bands that our own script fitted to HSE06's, with spin–orbit coupling in the bands but not in the permittivities", "program": "ABINIT 10.8.3, and our DFT code for HSE06's bands", "known_error": "It leaves out defects, dopants, polarons and two-phonon scattering, and our tests, in which ten mobilities came out 0.7 to 3.2 times those measured, had no run so far from convergence. None of those ten was across layers, where GaSe's electrons got 5 to 6.5 times their measured mobility."}, "notes": ["The conductivity mass is the harmonic mean over three axes.", "Values without an axis are means over directions."], "caution": "Some of these results are doubtful; see the notes after them.", "structure": {"cell": {"a": 11.528, "b": 4.121, "c": 4.576}, "sites": [["Sn", "4c", 0.1179, 0.25, 0.1161], ["Se", "4c", 0.3536, 0.25, 0.0145]], "relaxed_in": "r²SCAN+rVV10", "starting_structure": "a calculated one from the Materials Project"}, "values": {"drift_mobility_300K_cm2_per_V_s": 150, "drift_mobility_by_axis_300K_cm2_per_V_s": {"a": 62, "b": 160, "c": 240}, "weighted_mobility_300K_cm2_per_V_s": 150, "diffusion_coefficient_300K_cm2_per_s": 3.9, "momentum_relaxation_time_300K_fs": 29, "acoustic_branches_share_of_resistance_to_nearest_5_percent": null, "conductivity_mass_300K_in_electron_masses": 0.33, "conductivity_mass_by_axis_300K_in_electron_masses": {"a": 0.92, "b": 0.3, "c": 0.22}, "density_of_states_mass_of_all_valleys_300K_in_electron_masses": 0.99, "effective_density_of_states_300K_1e19_per_cm3": 2.5, "modelled_seebeck_coefficient_at_1e18_per_cm3_300K_microvolt_per_K": 460, "modelled_highest_power_factor_300K_microwatt_per_cm_K2": 21, "electronic_permittivity": 15.5, "static_permittivity": 31.3, "highest_phonon_energy_meV": 23}, "ground_state": {"method": "r²SCAN+rVV10", "program": "our DFT code", "energy_above_hull_meV_per_atom": 0, "magnetic_order": "none"}, "notes_on_the_results": {"notes": ["The mobility isn't shown to be converged with the carriers' mesh of wavevectors.", "Its two meshes differ by a factor of 1.5 or more, so the mobility and what follows from it may be far off.", "The holes lie in two valleys near k = (0, 0, 0.32) in the cell's reciprocal vectors. The band's next maximum is 0.23 eV further from the gap, in two valleys near k = (0, 0.29, 0) in the cell's reciprocal vectors. The valleys' places and number are PBEsol's.", "The acoustic phonons (the three lowest branches) cause about 5% of the resistance, as found by a run with them alone.", "The permittivities are PBEsol's, with its gap widened by 0.50 eV, as much as HSE06 widens it between PBEsol's edges. 1/ε∞ − 1/ε₀, together with the polar phonons' energy, sets how strongly those of long wavelength scatter. At shorter wavelengths the scattering keeps more of PBEsol's own screening.", "The Seebeck coefficient and the power factor are from a model with these carriers alone, in which the conductivity is a power of the energy, fitted to the Boltzmann equation's solution. The power factor is the highest within the doping that the model covers, at about 4 × 10¹⁹ per cm³. The model leaves out scattering by dopants, screening by their carriers, and phonon drag. In our tests on 19 samples of seven crystals, within the doping that it covers, it gave 0.3 to 1.4 times the measured Seebeck coefficients, and typically 0.8 times. It gave 1.2 to 6 times four measured power factors.", "With PBEsol's own bands (conductivity mass 0.48 mₑ) and electronic permittivity (18.3), the mobility would be about 0.84 times as high. With a third as many wavevectors for the carriers, the mobility is 78% higher, so the value isn't converged. That is for the mean. The coarser mesh gives 43 along a, 150 along b and 630 along c, so the mobility isn't converged in at least one direction. That coarser mesh, or one like it, gave the acoustic phonons' share and the values on PBEsol's own bands, which may be far off, so the share isn't among the values.", "The phonon that bends the layers is hard to interpolate, and its speed wasn't corrected, so the scattering by it may be wrong.", "The remaining notes are on the crystal's structure and ground state.", "At its size, the gap in r²SCAN+rVV10 is typically 20 to 40% too narrow, by our tests, and can be under half the real one."]}, "run_times": {"this_property": ["ABINIT, PBEsol search for band valleys with its ground state (8 atoms, bands with spin–orbit coupling): 26 min on 32 vCPUs (Intel Xeon).", "ABINIT, PBEsol DFPT electron–phonon coupling with its ground state and iterative Boltzmann mobilities (8 atoms, 32-point q-mesh, k-meshes up to 10×50×32 near the band edge, bands with spin–orbit coupling): 2.5 h on 60 vCPUs (AMD EPYC)."]}}